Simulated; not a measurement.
{"formula": "LiBeSb", "space_group": "P6_3mc", "property": "electronic permittivity and Born charges", "method": {"name": "HSE06 perturbation theory, with the ions held, on the structure from r²SCAN", "program": "dft", "known_error": "In our tests of HSE06 on 19 crystals without moments, the electronic permittivity was typically 2% from the measured one, and at worst 35% too low."}, "notes": ["The indices and the reflectance, at normal incidence, hold well below the gap and above the vibrations, and the polarisability is by Clausius and Mossotti's relation. A single permittivity is a mean over directions, and the single index and the reflectance follow from the mean electronic permittivity. The principal indices are listed lowest first, and the birefringence is their spread.", "Tensors have x along a and y in the plane of a and b, and a Born tensor is that of the atom at its site's listed position, with a row for each direction of the field.", "The structure's stability wasn't tested in HSE06.", "The values leave out spin–orbit coupling.", "The remaining notes are on the crystal's structure and ground state.", "A real form can lie above another if it is made at high pressure or temperature. DFT can also misrank two forms, as r²SCAN puts rutile above anatase, and hcp Co above bcc.", "With spin–orbit coupling a gap in r²SCAN is usually too narrow, so it needn't be nearer the real one than the gap without."], "caution": "Some of these results are doubtful; see the notes after them.", "values": {"electronic_permittivity": 11.5, "refractive_index": 3.39, "principal_refractive_indices": [3.356, 3.356, 3.466], "birefringence": 0.11, "reflectance_below_the_gap": 0.297, "electronic_polarisability_Å3_per_formula_unit": 9.43, "electronic_permittivity_tensor": [[11.3, 0, 0], [0, 11.3, 0], [0, 0, 12.0]], "born_charges_e": [{"site": "Li", "mean": 1.39, "tensor": [[1.42, 0, 0], [0, 1.42, 0], [0, 0, 1.32]]}, {"site": "Be", "mean": 0.81, "tensor": [[0.83, 0, 0], [0, 0.83, 0], [0, 0, 0.77]]}, {"site": "Sb", "mean": -2.19, "tensor": [[-2.25, 0, 0], [0, -2.25, 0], [0, 0, -2.09]]}]}, "structure": {"cell": {"a": 4.162, "c": 6.768}, "sites": [["Li", "2a", 0, 0, 0], ["Be", "2b", "1/3", "2/3", 0.1484], ["Sb", "2b", "1/3", "2/3", 0.7649]], "relaxed_in": "r²SCAN", "starting_structure": "a measured one from the Crystallography Open Database"}, "ground_state": {"method": "r²SCAN", "program": "dft", "energy_above_hull_meV_per_atom": 15, "magnetic_order": "none"}, "notes_on_the_results": {"notes": ["Where the gap without exact exchange is narrow or closed, as it is here, HSE06's electronic permittivity can be far off.", "The remaining notes are on the crystal's structure and ground state.", "The crystal lies 15 meV per atom above another structure of this formula, one from the Materials Project in space group F-43m.", "Without spin–orbit coupling, a narrow gap in r²SCAN of a compound of Sb, Te, Hg or Tl can be too wide as well as too narrow."]}, "run_times": {"this_property": ["HSE06 single point (6 atoms, 108 k-points): 11 s on 16 vCPUs (AMD EPYC).", "HSE06 DFPT permittivity and Born charges with their ground state (6 atoms, 108 k-points, 960-point k-mesh for the field's response in a reduced basis, 2,688-point k-mesh for the sum of the electric susceptibility, 18-point k-mesh for the exact exchange in that response): 4.5 min on 32 vCPUs (AMD EPYC).", "Together these used 2.4 vCPU-hours."]}}